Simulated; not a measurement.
{"formula": "ZnSe", "space_group": "F-43m", "property": "a dopant's or impurity's charge states, levels and formation energy", "of": {"defect": "Mn on Zn's site"}, "series": ["Guests on Zn's site in ZnSe (F-43m)", "Mn on Zn's site in different crystals"], "results": {"r²SCAN": {"method": {"name": "r²SCAN supercell at one k-point, searched from several starting structures in PBEsol, corrected for its size, and set against HSE06's band edges, with the energies of the states that are stable or nearly so from a larger supercell of 128 atoms", "program": "VASP 6.6.1 for the supercells and the alignment of the band edges, and our DFT code for the host's permittivities, gap in HSE06 and competing phases, with our own scripts for the search, the relaxations and the size correction", "known_error": "As it's run here, against 45 measured levels of 3d metals on a site (19 in Si or Ge), this method was 0.21 eV off on average, or 17% of the gap (101% at worst), and mostly too high, where guessing mid-gap is 24% off. Any that it didn't find in the gap (8) count as at its edge. That missed our pass mark, since it often mistook the change from one guest to another. As it's run here, 30 levels of 3d metals were 0.19 eV from measured ones on average, or 22% of their mean depth, and mostly too high. Any that it didn't find in the gap (1) count as at its edge. The tests of the method as it's run here weren't blind: the calculation, and our rules for which values count, were refined after results on those cases had been seen, though nothing was fitted to them. With earlier builds and no larger supercell, a blind test passed our mark on 28 levels of Ti to Cu, nearly all in tetrahedral semiconductors, whose depths were 0.18 eV from measured ones on average (21% of the mean depth), though both in gaps of over 3.5 eV were 0.8 eV too high. Formation energies were checked only for 8 interstitial 3d metals in Si, and were 0.43 eV (16%) from measured ones on average, and mostly too low.", "formation_energies": "They are VASP's, all raised by 0.01 eV, which is our DFT code's difference from it on single points at a charge of 0, each with its own elements. That is because VASP's PAW files here are lighter."}, "values": {"host_band_gap_in_HSE06_eV": 2.42, "stable_charges": [0], "further_charges_may_be_stable": true, "transition_levels": [], "formation_energy_with_fermi_level_at_valence_band_top_eV": {"+1": 0.18, "0": 0.11}, "formation_energy_with_fermi_level_in_mid_gap_eV": 0.11, "growth_for_these_energies": {"favours_the_defect": "most", "chemical_potentials_from_elements_at_0_K_eV": {"Mn": -1.87, "Zn": -1.55}, "in_equilibrium_with": ["solid MnSe from the Materials Project"]}, "unpaired_electrons": {"0": 5}}, "bader_charges": {"method": "Bader's partition of r²SCAN's density in our DFT code, on VASP's structures and spins, in units of e. They are usually much smaller than formal charges.", "by_the_cell's_charge": {"0": {"guest": 1.13, "atom_that_it_replaces": 0.84, "nearest_neighbours": [{"element": "Se", "count": 4, "mean_charge": -0.92, "in_the_perfect_crystal": -0.84}]}}}, "second_code": {"method": "Our DFT code repeated the stable states in r²SCAN as single points on VASP's structures and spins, with its own PAW files and its own energies of the elements. It then searched each for a lower electronic state, with the spin free and the atoms held. The structures, the band edges, any change in a larger supercell and any hydrogen-like estimate are taken from the first calculation, so those aren't checked.", "formation_energy_from_the_elements_in_mid_gap": {"VASP_eV": -0.23, "dft_eV": -0.21, "difference_as_percent": 5.3}, "search_by_charge": {"0": "It found no state more than 0.05 eV lower."}}}, "HSE06": {"method": {"name": "HSE06 supercell at one k-point, with the atoms relaxed from where r²SCAN left them after a search in PBEsol, and corrected for its size, with r²SCAN's changes of energy in a larger supercell of 128 atoms", "program": "Our DFT code, after the semilocal runs in VASP 6.6.1, with our own scripts for the search, the relaxations and the size correction", "known_error": "As it's run here, against 45 measured levels of 3d metals on a site (19 in Si or Ge), this method was 0.18 eV off on average, or 16% of the gap (101% at worst), where guessing mid-gap is 24% off. Any that it didn't find in the gap (7) count as at its edge. That missed our pass mark, since it often mistook the change from one guest to another. As it's run here, 30 levels of 3d metals were 0.18 eV from measured ones on average, or 21% of their mean depth. Any that it didn't find in the gap (5) count as at its edge. The tests of the method as it's run here weren't blind: the calculation, and our rules for which values count, were refined after results on those cases had been seen, though nothing was fitted to them."}, "values": {"host_band_gap_eV": 2.42, "stable_charges": [0], "transition_levels": []}}, "DD-RSH-CAM": {"method": {"name": "DD-RSH-CAM supercell at one k-point, with the atoms relaxed from where r²SCAN left them after a search in PBEsol, and corrected for its size, with r²SCAN's changes of energy in a larger supercell of 128 atoms", "program": "Our DFT code, after the semilocal runs in VASP 6.6.1, with our own scripts for the search, the relaxations and the size correction", "known_error": "As it's run here, against 42 measured levels of 3d metals on a site (19 in Si or Ge), this method was 0.23 eV off on average, or 19% of the gap (89% at worst), where guessing mid-gap is 24% off. Any that it didn't find in the gap (7) count as at its edge. That missed our pass mark, since it often mistook the change from one guest to another. It gave no value for 3 more. As it's run here, 27 levels of 3d metals were 0.44 eV from measured ones on average, or 51% of their mean depth. We count that as a miss. Any that it didn't find in the gap (7) count as at its edge. It gave no value for 3 more, which may be the harder ones. The tests of the method as it's run here weren't blind: the calculation, and our rules for which values count, were refined after results on those cases had been seen, though nothing was fitted to them."}, "values": {"host_band_gap_eV": 3.08, "stable_charges": [0], "transition_levels": []}}}, "agreement": "The functionals r²SCAN, HSE06 and DD-RSH-CAM agree that this defect stays neutral, with no donor or acceptor level. Further charges may be stable in r²SCAN. These results aren't independent: the hybrids start from r²SCAN's structures and spins, or from each other's, and try no other charge, and r²SCAN takes HSE06's band edges.", "formation_energy_from_the_elements_in_mid_gap": {"about": "The guest comes from its element at 0 K, and any atom that it replaces returns to its own, so no compound limits their chemical potentials. The Fermi level is in the middle of HSE06's gap, and each method has its own lowest charge there. The elements have r²SCAN's structures and magnetic orders in each method, but for weak moments and moves worth under 0.05 eV, and any change that r²SCAN found in a larger supercell is added in each. Unless it's noted otherwise, the r²SCAN and rev-vdW-DF2 values are VASP's, shifted by our DFT code's difference from it on single points in r²SCAN. The HSE06 value comes from the same code and supercells as its levels, with no dispersion forces. The rev-vdW-DF2 value comes from single points in VASP on r²SCAN's structures and spins, at each charge within 0.5 eV of the lowest in r²SCAN. HSE06's and rev-vdW-DF2's formation energies haven't been checked against measurements. HSE06's value rests on elemental Mn, and a hybrid is poorly suited to a magnetic metal.", "r²SCAN": {"program": "VASP, shifted towards our DFT code", "charge": 0, "energy_eV": -0.21}, "HSE06": {"program": "our DFT code", "charge": 0, "energy_eV": -0.77, "by_charge_with_fermi_level_at_valence_band_top_eV": {"0": -0.77}}, "rev-vdW-DF2": {"program": "VASP, shifted towards our DFT code", "charge": 0, "energy_eV": 0.59}, "agreement": {"on_the_sign": "they disagree", "spread_eV": 1.36, "spread_as_percent_of_the_mean_size": 260}}, "explaining_quantities": {"about": "These are for the first supercell, and the charges that came out stable, except those whose energy is only an estimate. Each functional relaxes from the last one's structure, and stops once it's predicted to gain under 8 meV more (16 in r²SCAN, after its first step), so distances may be a few hundredths of an Å off its own minimum, or still the last one's. One k-point can split bonds that should be equal, by as much as 6% for a soft centre in a narrow gap, and so a splitting of that size doesn't show a real distortion. A guest's move off its site may be false too. Orbitals are Kohn–Sham ones at the supercell's one k-point, which misses the band edges, and count from that functional's own valence-band top with no correction for the cell's charge, so they aren't transition levels. The nearest atoms needn't all be bonded.", "host_band_edges_on_r²SCAN's_structure_with_the_mean_potentials_aligned": {"r²SCAN": {"valence_band_top_eV": 0.0, "conduction_band_bottom_eV": 1.86}, "HSE06": {"valence_band_top_eV": -0.34, "conduction_band_bottom_eV": 2.08}}, "host_static_permittivity_in_r²SCAN_principal_values": [9.5, 9.5, 9.5], "r²SCAN": {"moments_and_shares": "within VASP's atomic spheres", "nearest_atoms_of_the_replaced_atom_Å": {"Se": [2.45, 2.45, 2.46, 2.46]}, "by_charge": {"0": {"nearest_atoms_Å": {"Se": [2.52, 2.52, 2.52, 2.52]}, "guest_off_its_site_Å": 0.02, "largest_move_of_a_host_atom_Å": 0.08, "the_cell's_moment_μB": 5, "moment_on_the_guest_μB": 4.37, "highest_filled_orbital": {"eV": 0.07, "percent_on_the_guest": 14}, "lowest_empty_orbital": {"eV": 2.85, "percent_on_the_guest": 61}}}}, "HSE06": {"moments_and_shares": "Hirshfeld's and Voronoi's, in our DFT code", "nearest_atoms_of_the_replaced_atom_Å": {"Se": [2.45, 2.45, 2.46, 2.46]}, "by_charge": {"0": {"no_atom_moved_in_this_functional": true, "nearest_atoms_Å": {"Se": [2.52, 2.52, 2.52, 2.52]}, "guest_off_its_site_Å": 0.02, "largest_move_of_a_host_atom_Å": 0.08, "the_cell's_moment_μB": 5, "moment_on_the_guest_μB": 4.58, "highest_filled_orbital": {"eV": -0.02, "percent_on_the_guest": 5}, "lowest_empty_orbital": {"eV": 3.55, "percent_on_the_guest": 3}}}}, "DD-RSH-CAM": {"moments_and_shares": "Hirshfeld's and Voronoi's, in our DFT code", "nearest_atoms_of_the_replaced_atom_Å": {"Se": [2.45, 2.45, 2.46, 2.46]}, "by_charge": {"0": {"no_atom_moved_in_this_functional": true, "nearest_atoms_Å": {"Se": [2.52, 2.52, 2.52, 2.52]}, "guest_off_its_site_Å": 0.02, "largest_move_of_a_host_atom_Å": 0.08, "the_cell's_moment_μB": 5, "moment_on_the_guest_μB": 4.69, "highest_filled_orbital": {"eV": -0.06, "percent_on_the_guest": 2}, "lowest_empty_orbital": {"eV": 4.21, "percent_on_the_guest": 1}}}}}, "structure": {"host": {"relaxed_in": "r²SCAN", "relaxed_by": "our DFT code", "cell": {"a": 5.667}, "sites": [["Zn", "4a", 0, 0, 0], ["Se", "4c", 0.25, 0.25, 0.25]], "starting_structure": "a measured one from the Crystallography Open Database"}, "defect_in_r²SCAN": {"supercell_vectors_Å": [[-8.5, 0.0, 8.5], [0.0, 8.5, 8.5], [-8.5, 8.5, 0.0]], "the_16_nearest_atoms_from_the_guest_by_charge_Å": {"0": [["Se", 1.45, 1.47, 1.45], ["Se", -1.45, 1.46, -1.45], ["Se", 1.46, -1.45, -1.46], ["Se", -1.46, -1.45, 1.46], ["Zn", 2.85, -2.83, 0.0], ["Zn", 0.0, -2.83, 2.85], ["Zn", -2.85, -2.83, -0.01], ["Zn", -0.01, -2.83, -2.85], ["Zn", 2.84, 0.02, 2.84], ["Zn", -2.85, 0.02, 2.84], ["Zn", -2.84, 0.02, -2.85], ["Zn", 2.84, 0.02, -2.85], ["Zn", -0.01, 2.87, 2.84], ["Zn", 2.84, 2.87, -0.01], ["Zn", -2.84, 2.86, 0.0], ["Zn", 0.0, 2.86, -2.84]]}}}, "notes": {"on all the methods": ["Charges from +3 to −1 were calculated, in a supercell of 54 atoms whose images lie 12.0 Å apart. There, at one mean-value k-point, away from Γ, VASP relaxed 35 defect structures with PBEsol, and then, with r²SCAN, the best at each charge that the defect held. A relaxation stops, often at its first step in the second functional, once it is predicted to gain under 4 meV more in the first or 8 meV in the second (16 after its first step), and that gain is counted. One that runs out of steps may have up to 50 meV left. The size correction (after Kumagai and Oba) uses a static permittivity of 9.5. Of the structures in PBEsol, 8 began from random distortions, at charges of +1 and 0. Where PBEsol left other forms near the best there, the lowest few were relaxed in r²SCAN too. That stage found no clearly lower state that is counted.", "Only the nearest neighbours are listed, so longer bonds may be left out.", "Every value leaves out spin–orbit coupling, which in r²SCAN narrows the host's gap by 0.12 eV (7%).", "The host was relaxed with its symmetry kept. On a coarser k-mesh that both codes took, VASP's gap with the supercell's PAW files differs from our DFT code's in HSE06 by −0.020 eV (−0.8%), and in DD-RSH-CAM by −0.033 eV (−1.1%).", "DD-RSH-CAM's share of exact exchange comes from the electronic permittivity in r²SCAN, and wasn't made self-consistent. Fitted to the screening in the random-phase approximation on r²SCAN's bands, its inverse range is 1.23 Å⁻¹.", "The search can still miss a lower structure. In 91 settled defects of a random sample, twelve further random starting structures at each charge that they held lowered the least energy at some Fermi level by over 0.1 eV in 11, in r²SCAN's first supercell. The median of those falls was 0.4 eV (17% of the gap), and the largest 1.9 eV. Counting unstable charges too, 27 of 424 states fell by over 0.1 eV. This record's values include no such further random structures.", "To scale any error here, 0.1 eV is 4.1% of this crystal's gap in HSE06. The tests and other runs of ours that the methods' notes cite mostly used earlier builds of the programs."], "on r²SCAN": ["Aligned by the mean electrostatic potential, HSE06's valence-band top lies 0.34 eV below r²SCAN's, and its conduction-band bottom 0.22 eV above r²SCAN's, whose gap is 1.86 eV with the supercell's settings. Unless it is said below, a deep level stays put while those edges move, so its depth changes by that edge's shift.", "With r²SCAN, VASP also relaxed the states that are stable or nearly so in a larger supercell, of 128 atoms whose images lie 16.0 Å apart, and corrected them likewise. That changed their energies by +0.02 eV at +1 and 0.00 eV at 0. The results include those changes, while the structures are the first cell's. Any other charge takes the change of the nearest one that was repeated. Counting from the valence-band top, the first cell alone gave no level in the gap.", "The defect is neutral at every Fermi level, with no level in the gap. No positive state was found to be stable in the gap (though the crossing (+1/0) lies only 0.08 eV inside the valence band).", "At a charge of 0, with five unpaired electrons and 97% of the atoms' spin on one Mn, it has 4 Se at 2.52 Å, where Zn had 4 Se at 2.45 Å.", "Where Mn has a partly filled d or f shell, its levels are less sure, since r²SCAN misplaces such a shell. At a charge of +1 the defect misses being stable only because an empty level with a wide orbital is taken to move with the valence-band top. If that level is really the defect's own, the defect may turn positive in the gap after all.", "At a charge of +1, where it isn't stable, the last carriers may be the band's own, which only so small a cell holds near the defect. HSE06 often makes so wide a gap too narrow, by a few tenths of an eV or, in the widest, by over 2 eV, so levels may lie further from one edge or both than is given, and one just inside the true gap may be missed. The edges' error also passes into the formation energies of charged states, and of those with a shallow or localised carrier.", "The chemical potentials rest on energies at 0 K in r²SCAN, by our DFT code, of the elements, the host and any competing phases, each relaxed within its symmetry and searched for lower magnetic states in small cells. Those phases were picked from lists of known and predicted crystals by earlier calculations and learned potentials' estimates, so one may have been missed. Unmeasured cells that seem to be only the host with a little of the guest weren't counted.", "The formation energy depends only on the difference between the two chemical potentials, and other pairs may give the same."], "on HSE06": ["Our DFT code then relaxed the perfect cell and two of the defect's structures in HSE06, on the same lattice. The perfect cell's atoms hardly moved. The valence-band top is the perfect cell's highest level, moved by HSE06's step from its k-point to the true top, and the gap of 2.4 eV is HSE06's by our DFT code.", "At each structure's end our DFT code searched for a lower electronic state, with the net spin free. The atoms were held in that search, so it can miss a state that is lower only once they have moved. For the states that count it found none more than 0.03 eV lower.", "With r²SCAN, VASP also relaxed the states that are stable or nearly so in a larger supercell, of 128 atoms whose images lie 16.0 Å apart, and corrected them likewise. That changed their energies by +0.02 eV at +1 and 0.00 eV at 0. HSE06 wasn't run in that cell, and its energies at those charges are given the same changes. Any other charge takes the change of the nearest one that was repeated.", "The defect is neutral at every Fermi level, with no level found in the gap. No positive state was found to be stable in the gap (though the crossing (+1/0) lies only 0.05 eV inside the valence band). No negative state was found to be stable in the gap.", "Counting from the valence-band top, the study from r²SCAN's energies, in the same gap, has no level in the gap.", "At a charge of 0, with five unpaired electrons and 92% of the atoms' spin on one Mn, it has 4 Se at 2.52 Å, where Zn had 4 Se at 2.45 Å.", "The defect's own relaxation in HSE06 gained 0.00 eV at +1 and 0.00 eV at 0.", "Where Mn has a partly filled d or f shell, its levels are less sure, since its starting structures and spins come from semilocal functionals, and a hybrid too can misplace such a shell.", "HSE06 often makes so wide a gap too narrow, by a few tenths of an eV or, in the widest, by over 2 eV, so levels may lie further from one edge or both than is given, and one just inside the true gap may be missed."], "on DD-RSH-CAM": ["Our DFT code then relaxed the perfect cell and two of the defect's structures in DD-RSH-CAM, on the same lattice. The perfect cell's atoms hardly moved. The valence-band top is the perfect cell's highest level, moved by DD-RSH-CAM's step from its k-point to the true top, and the gap of 3.1 eV is DD-RSH-CAM's by our DFT code. DD-RSH-CAM's share of exact exchange falls from 100% at short range to 16% at long range, which is the inverse of the crystal's electronic permittivity, and is half way between at 0.4 Å.", "At each structure's end our DFT code searched for a lower electronic state, with the net spin free. The atoms were held in that search, so it can miss a state that is lower only once they have moved. For the states that count it found none more than 0.03 eV lower.", "With r²SCAN, VASP also relaxed the states that are stable or nearly so in a larger supercell, of 128 atoms whose images lie 16.0 Å apart, and corrected them likewise. That changed their energies by +0.02 eV at +1 and 0.00 eV at 0. DD-RSH-CAM wasn't run in that cell, and its energies at those charges are given the same changes. Any other charge takes the change of the nearest one that was repeated.", "The defect is neutral at every Fermi level, with no level found in the gap. No positive state was found to be stable in the gap. No negative state was found to be stable in the gap.", "Counting from the valence-band top, the study from r²SCAN's energies, in HSE06's gap of 2.4 eV, has no level in the gap.", "At a charge of 0, with five unpaired electrons and 94% of the atoms' spin on one Mn, it has 4 Se at 2.52 Å, where Zn had 4 Se at 2.45 Å.", "In DD-RSH-CAM some of the charge is in a band at a charge of +1, so that state is left out.", "The defect's own relaxation in DD-RSH-CAM gained 0.00 eV at 0.", "Where Mn has a partly filled d or f shell, its levels are less sure, since its starting structures and spins come from semilocal functionals, and a hybrid too can misplace such a shell.", "These further numbers aren't settled. A state at a charge of +1 isn't counted, since some of the charge is in a band. If it is counted, then by DD-RSH-CAM's own states, at +1 and 0, (+1/0) lies 0.08 eV above the valence-band top. The energy of so spread a hole depends on the cell. At its one k-point, the perfect crystal's highest filled level lies 0.11 eV below the valence-band top, and the hole gains up to 0.26 eV by exchange with itself."]}, "run_times": ["HSE06 single point, with a search for lower states, in our DFT code (54 atoms): 14 s on one H200.", "HSE06 relaxation, with a search for lower states, in our DFT code (54 atoms): 19 s on one H200.", "HSE06 band edges of the host in our DFT code (2 atoms): 6 s on 16 vCPUs (AMD EPYC).", "HSE06 relaxation, with a search for lower states, in our DFT code, 2 runs (54 atoms): 547 to 585 s each on 8 vCPUs (AMD EPYC, Intel Xeon).", "DD-RSH-CAM single point, with a search for lower states, in our DFT code (54 atoms): 23 s on one H100.", "DD-RSH-CAM relaxation, with a search for lower states, in our DFT code (54 atoms): 20 s on one H100.", "DD-RSH-CAM band edges of the host in our DFT code (2 atoms): 9 s on 16 vCPUs (AMD EPYC).", "DD-RSH-CAM relaxation, with a search for lower states, in our DFT code, 2 runs (54 atoms): 584 to 749 s each on 8 vCPUs (AMD EPYC).", "HSE06 single point of a reference in our DFT code, 2 runs (2 to 29 atoms): 20 to 716 s each on 8 vCPUs (AMD EPYC).", "r²SCAN single point, with a search for lower states, in our DFT code, 2 runs (54 atoms): 41 to 210 s each on 8 vCPUs (AMD EPYC, Intel Xeon).", "r²SCAN single point of a reference in our DFT code, 2 runs (2 to 29 atoms): 4 to 75 s each on 8 vCPUs (AMD EPYC)."]}